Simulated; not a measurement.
{"formula": "Cd5(BO3)3F", "space_group": "Cm", "property": "band gap", "method": {"name": "HSE06, without phonons or spin–orbit coupling, but for the values that name the coupling", "program": "dft", "known_error": "In our tests on 31 oxides and halides of Zn, Cd, Ga, In, Ge, Sn or Sb, HSE06's gap was nearly always narrower than the measured one, by 0.55 eV on average."}, "notes": ["HSE06's band edges were sought on its k-mesh, at points where the ground state's bands lie at or near their edges, and where its own levels pointed to a narrower gap. So a place that symmetry doesn't fix is usually taken from those bands, and is only rough.", "Coordinates of k are in the reciprocal axes of the conventional cell."], "values": {"band_gap_eV": 3.39, "gap_type": "indirect", "valence_top_at": "near k = (0.09, 1, 0.3)", "conduction_bottom_at": "Γ", "least_direct_gap_eV": 3.46, "least_direct_gap_at": "Γ", "band_gap_with_spin_orbit_eV": 3.39}, "structure": {"cell": {"a": 8.039, "b": 15.888, "c": 3.431, "beta": 99.59}, "sites": [["Cd", "2a", 0, 0, 0], ["Cd", "4b", 0.1076, 0.3813, 0.2874], ["Cd", "4b", 0.2296, 0.1765, 0.6274], ["B", "2a", 0.3512, 0, 0.6775], ["B", "4b", 0.4106, 0.3032, 0.0453], ["O", "2a", 0.1794, 0, 0.5796], ["O", "4b", 0.0497, 0.1448, 0.0613], ["O", "4b", 0.2552, 0.3263, 0.8391], ["O", "4b", 0.4215, 0.2273, 0.2394], ["O", "4b", 0.4373, 0.0753, 0.7259], ["F", "2a", 0.7947, 0, 0.395]], "relaxed_in": "r²SCAN", "starting_structure": "a measured one from the Crystallography Open Database"}, "ground_state": {"method": "r²SCAN", "program": "dft", "energy_above_hull_meV_per_atom": 1, "band_gap_eV": 2.26, "magnetic_order": "none"}, "notes_on_the_results": {"notes": ["Spin–orbit coupling doesn't change the gap in r²SCAN on this structure, and so is taken not to change HSE06's."]}, "run_times": {"this_property": ["HSE06 single point with band energies (18 atoms, 48 k-points, bands at 3 k-points): 33 s on 16 vCPUs (AMD EPYC).", "r²SCAN+SOC single point with band energies (18 atoms, 48 k-points, with a search for the band edges over many further k-points): 64 s on 16 vCPUs (AMD EPYC).", "Together these used 26 vCPU-minutes.", "Of these, the runs added for a study of the band edges with spin–orbit coupling (methods run: r²SCAN+SOC) used 17 vCPU-minutes.", "A calculation may also rest on runs that weren't added for it."]}}